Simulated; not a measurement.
{"formula": "SrPtIn", "space_group": "P2_1/m", "property": "electric field gradients and quadrupole couplings", "method": {"name": "r²SCAN", "program": "dft", "known_error": "These runs use's own PAW data, which differ from the ground state's."}, "notes": ["The gradients are for atoms at rest. Vzz is the tensor's principal value of largest size. A coupling is the size of eQVzz/h, for the isotope's tabulated quadrupole moment Q (Stone, IAEA, INDC(NDS)-0833, 2021). A site's number counts its element's sites in the structure's order.", "Spin–orbit coupling is left out, which can move the gradients at and beside Pt and In. In our tests it moved some heavy elements' by next to nothing, and Bi's in Bi₂Se₃ by over half."], "caution": "Some of these results are doubtful; see the notes after them.", "values": {"sites": {"Sr1": {"Vzz_1e21_V_per_m2": 3.96, "asymmetry": 0.37, "isotope": "87Sr", "quadrupole_coupling_size_MHz": 29.2, "highest_NQR_line_MHz": 4.81}, "Sr2": {"Vzz_1e21_V_per_m2": 5.53, "asymmetry": 0.07, "isotope": "87Sr", "quadrupole_coupling_size_MHz": 40.8, "highest_NQR_line_MHz": 6.8}, "Sr3": {"Vzz_1e21_V_per_m2": -3.24, "asymmetry": 0.51, "isotope": "87Sr", "quadrupole_coupling_size_MHz": 23.9, "highest_NQR_line_MHz": 3.89}, "Pt1": {"Vzz_1e21_V_per_m2": 17.1, "asymmetry": 0.71, "Vzz_axis": "at 85° to its shortest bond (to In)"}, "Pt2": {"Vzz_1e21_V_per_m2": 28.0, "asymmetry": 0.1, "Vzz_axis": "towards a neighbouring Sr"}, "Pt3": {"Vzz_1e21_V_per_m2": 32.5, "asymmetry": 0.13, "Vzz_axis": "along b"}, "In1": {"Vzz_1e21_V_per_m2": 3.23, "asymmetry": 0.67, "isotope": "115In", "quadrupole_coupling_size_MHz": 60.3, "highest_NQR_line_MHz": 9.68}, "In2": {"Vzz_1e21_V_per_m2": -3.1, "asymmetry": 0.98, "isotope": "115In", "quadrupole_coupling_size_MHz": 57.8, "highest_NQR_line_MHz": 8.84}, "In3": {"Vzz_1e21_V_per_m2": -5.77, "asymmetry": 1.0, "isotope": "115In", "quadrupole_coupling_size_MHz": 108, "highest_NQR_line_MHz": 16.4}}}, "structure": {"cell": {"a": 7.606, "b": 4.502, "c": 12.884, "beta": 89.84}, "sites": [["Sr", "2e", 0.0248, 0.25, 0.124], ["Sr", "2e", 0.1491, 0.25, 0.4214], ["Sr", "2e", 0.5272, 0.25, 0.2095], ["Pt", "2e", 0.2802, 0.25, 0.9238], ["Pt", "2e", 0.7246, 0.25, 0.4068], ["Pt", "2e", 0.7691, 0.25, 0.7473], ["In", "2e", 0.1421, 0.25, 0.7044], ["In", "2e", 0.51, 0.25, 0.5859], ["In", "2e", 0.6518, 0.25, 0.956]], "relaxed_in": "r²SCAN", "starting_structure": "a calculated one from the Alexandria database"}, "ground_state": {"method": "r²SCAN", "program": "dft", "energy_above_hull_meV_per_atom": 15, "magnetic_order": "none"}, "notes_on_the_results": {"notes": ["By Löwdin's projections in the DFT code, Pt1's d orbitals hold 9.15 electrons, and dxy + dx²−y² − (dxz + dyz)/2 − dz² is −0.05, with z along the axis of Vzz; Pt2's d orbitals hold 9.12 electrons, and dxy + dx²−y² − (dxz + dyz)/2 − dz² is −0.10, with z along the axis of Vzz; Pt3's d orbitals hold 9.18 electrons, and dxy + dx²−y² − (dxz + dyz)/2 − dz² is −0.05, with z along the axis of Vzz. These counts move charge from anions to cations, so they compare only between sites with like neighbours, and to about 0.03 electron. A positive imbalance makes Vzz more positive, but uneven p orbitals, which aren't counted, often outweigh it.", "The gradient at Pt1, Pt2 and Pt3 is what is left of large parts that cancel.", "At Sr1, Sr2, Sr3, In1, In2 and In3, a coarser mesh of k-points may change the gradient by up to a quarter, or by 0.04 × 10²¹ V/m² where it is small.", "We haven't compared a gradient at Pt1, Pt2 and Pt3 with measurement, so the known error doesn't cover it.", "Where the asymmetry is near 1, Vzz's sign and axis say little.", "The remaining notes are on the crystal's structure and ground state.", "The crystal lies 15 meV per atom above another structure of this formula, one from the Materials Project in space group Pnma."]}, "run_times": {"this_property": ["r²SCAN single point with electric field gradients (18 atoms, 440 k-points): 67 s on 16 vCPUs (Intel Xeon).", "r²SCAN single point with electric field gradients on a coarser k-mesh as a check (18 atoms, 192 k-points): 2.8 min on 4 vCPUs (Intel Xeon).", "r²SCAN single point (18 atoms, 192 k-points): 29 s on 16 vCPUs (AMD EPYC).", "Together these used 37 vCPU-minutes."]}}